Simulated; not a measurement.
{"defect": "a dangling bond on Si, backed by one Ge, one O and one Si", "passivant": "NH₂", "place": "0.6 Å into the Si₀.₇₅Ge₀.₂₅ from interface 1, the upper (001) face of Si₀.₇₅Ge₀.₂₅ under SiO₂", "stack": "HfO₂/SiO₂ on Si₀.₇₅Ge₀.₂₅(001)", "series": ["one dangling bond's passivants (at H102, a dangling bond on Si, backed by one Ge, one O and one Si) in a stack of HfO₂/SiO₂ on Si₀.₇₅Ge₀.₂₅(001), by the passivant", "NH₂ on the dangling bonds in a stack of HfO₂/SiO₂ on Si₀.₇₅Ge₀.₂₅(001)", "NH₂, at the dangling bond that H102 leaves in a stack of HfO₂/SiO₂ on Si(001), and in stacks of the same bonding, by the channel's share of Ge"], "model": "The clean cell has 289 atoms and is 10.9 × 10.9 Å in the plane. It repeats 16 Å of Si₀.₇₅Ge₀.₂₅, 6 Å of amorphous SiO₂, 10 Å of amorphous HfO₂ and 6 Å of amorphous SiO₂, with no vacuum. The cell is a periodic stack of 16 Å of Si₀.₇₅Ge₀.₂₅(001), at Si's r²SCAN lattice in the plane, and 10 Å of amorphous HfO₂, of about 9.5 g/cm³, with 6 Å of amorphous SiO₂ between them on each side. The alloy is ordered, and its outermost plane on each face is all Si. The channel's two faces have 24 Si–O and 4 Si–H bonds, and 2 Si–Si between their own atoms. The film has just enough oxygen to close every shell. The learned potentials NEP89 and PET-MAD melted the film and cooled it over about 160 ps, with restraints that kept the faces' chosen bonds, the layers and a small dipole, and kept it from crystallising. It was chosen from several such quenches for a clean gap and a weak field in the channel, in r²SCAN, as HfO₂/SiO₂ on Si(001), whose elements were then changed. r²SCAN made and undid 12 defects in it, to let it settle, and relaxed its atoms and its period. A real interface has many local structures, and this is only one model.", "method": "Plane-wave PAW DFT in our DFT code, with waves that fade out about a cutoff of 510 eV and end at 561, the one k-point (¼, ¼, ¼) and 0.01 eV of Gaussian smearing. The meta-GGA r²SCAN and the screened hybrid HSE06 each relaxed all the atoms, at a fixed lattice. The learned potential PET-MAD, which knows no charge, relaxed 12 starts of the bare defect and 60 with the passivant, and proposed their forms. Rough neutral single points, and then the relaxed states' orbitals, suggested which charges could be stable with the Fermi level between about -1.6 and 2.5 eV on HSE06's scale below. No charge past ±4 was tried, nor past ±2 in a cell that differs from the clean one only by an O atom or an added H. r²SCAN relaxed the likeliest forms, and any that were built by rule, with the charge +1, 0 or −1 when bare and +2, +1 or 0 with the passivant. In each charge that the passivated one held, it also relaxed any new form among the lowest two that another learned potential found from those forms and 32 or more distortions. For the passivated defect that search had two rounds, whose starts and forms are counted together, repeats included. The second had more and other distortions, and handed up to twice as many forms to r²SCAN. HSE06 relaxed the lowest of them, and further starts. Each charge's lowest state was then solved again with a free spin and a search for lower electronic states. A charge counts only if it stays at the defect, and its periodic images are removed by this study's own solution of Komsa and Pasquarello's model for layered dielectrics. The single points are only of the charges that HSE06 holds. So small a cell can't show a shallow level. A layer's band edges are calculated apart, in the same functional on a k-mesh, and lined up by the potential at its inner atoms. They are the bulk material's, and lack a thin layer's confinement, though a monolayer's are those of the lone sheet. A crystal's have r²SCAN's shift from spin–orbit coupling, which nothing else has, and a glass's lie in the tails of its bands. No energy has vibrations or temperature.", "known_errors": "Against 10 measured activation energies of H₂'s reaction with dangling bonds and of the H's loss, with zero-point terms, HSE06 was 0.35 eV off on average (16% of their size). That missed our marks, but beat predicting no change between like cases. The others' mean misses were: HISS 0.36 eV (17%), r²SCAN 0.39 eV (18%). At the Si and Ge of a channel, its barriers counted from H₂ in the gas were on average 0.33 eV too low (21%), and its energies to free an H atom 0.48 eV too high (18%). Some of the measured barriers count from H₂ dissolved in the oxide, which could move that first error by 0.1 eV (6%) either way. Those are all in Si, SiGe, SiC or SiO₂, and no other material's, passivant's or step's energy was checked. r²SCAN's anharmonic X–H stretches were on average 2.6% from 12 measured ones, some of them on free surfaces. That failed our check, as it did no better between like cases than predicting no change. Against 10 measured levels of dangling bonds at Si and SiC under SiO₂, HSE06 was 0.58 eV off on average (28% of the gap). That failed our check, as it did no better between like cases than predicting no change. On Si its +1/0 levels were on average 0.31 eV too low (28%), and its 0/−1 levels 0.13 eV too high (12%). On SiC those of a C adatom over a second-layer C, which may not be the measured centre, were 2.01 eV too high (62%). Against 46 measured levels of main-group defects in bulk crystals, placed in the middle of such stacks' channels, HSE06 gave a value for 43, and was 0.13 eV off on average (7% of the gap). That missed our marks, but beat predicting no change between like cases. Against 24 measured levels of transition metals placed likewise, HSE06 was 0.18 eV off on average (13% of the gap). That passed our check. Against 9 measured levels in insulators, which are less surely assigned, HSE06 gave a value for 7, and was 0.54 eV off on average (8% of the insulator's calculated gap), mostly too low. That missed our marks, but beat predicting no change between like cases. Against 36 measured valence offsets at insulators, HSE06 was 0.73 eV off on average (36% of their size), mostly too low. That missed our marks, but beat predicting no change between like cases. HSE06's isotropic hyperfine couplings were a median of 22% from 9 measured ones. That missed our marks, but beat predicting no change between like cases. This stack's HSE06 barrier for holes from amorphous HfO₂ into amorphous SiO₂, as a mean over its interfaces, is 0.54 eV (53%) under the median of 2 laboratories' measurements. A 4×4 k-mesh moved r²SCAN's formation energies of seven defects by up to 0.03 eV (about 1%) in a stack on Si that is 12 Å wide, and a Si vacancy's by 0.18 eV (about 5%) in one of 11 Å. The search for forms had one round unless the method says two, and it can miss a lower one, above all in a glass. After one round, a harder search put some charge over 0.1 eV lower in r²SCAN in 18 of 70 random defects, by 0.55 eV on average (19% of those formation energies) and up to 1.3. After two, a third round did so in 8 of 50 others, by 0.47 eV on average (23% of those formation energies) and up to 1.0. A state with fewer than two unpaired electrons had our DFT code's light search for lower electronic states, and its standard one lowered none of 180 such states. In 139 defects, VASP's r²SCAN levels on the same structures differed by 0.02 eV on average (0.8% of the first layer's HSE06 gap). In 73 cases drawn at random, a wider search from another seed found a passivated form over 0.1 eV lower in r²SCAN for 21, by up to 3.44 eV (74% of its binding energy). In 69 cases, VASP's r²SCAN binding energy on the same structures differed by 0.03 eV on average (0.5%).", "notes": ["The stack was built round an H atom at this site, so a larger passivant may have less room than one that was there as the insulator grew.", "In each charge the search preferred forms in which the passivant stays as a cap on that atom. One with other bonds can be lower.", "Bare: At a level outside the gap of Si₀.₇₅Ge₀.₂₅, one of the two charges would in time give its carrier to those bands. It stays at the defect here, since this thin cell's gap is wider or its own atoms hold it.", "With the passivant: Other charges were tried only in r²SCAN, which gave none that HSE06 took up. This cell can't show a shallow level.", "With the passivant: The defect may have further levels in its own layer's wider gap, since a charge whose orbital lies in the bands of Si₀.₇₅Ge₀.₂₅ can't be kept on it here."], "conventions": "Edges, levels and orbitals count from each functional's own valence edge of Si₀.₇₅Ge₀.₂₅, where that layer comes nearest to the bare defect. A built-in field makes that edge vary with depth, which moves any energy that changes the charge. A binding energy is what it takes to remove the passivant, and a reaction energy is negative where passivation gives energy off. An energy at an edge or at mid-gap has the Fermi level there in Si₀.₇₅Ge₀.₂₅, and each defect in its lowest held charge. Atoms keep their numbers in the clean stack, added ones follow those, and z runs across the layers. Each near atom is at its periodic image nearest the defect, so a bond may cross the cell's edge. An IAO charge is an atom's charge in our DFT code's intrinsic atomic orbitals.", "band_edges_eV": {"HSE06": {"Si₀.₇₅Ge₀.₂₅": {"valence": 0.0, "conduction": 0.91}, "amorphous SiO₂": {"valence": -4.22, "conduction": 3.25}, "amorphous HfO₂": {"valence": -3.46, "conduction": 2.1}}, "HISS": {"Si₀.₇₅Ge₀.₂₅": {"valence": 0.0, "conduction": 1.17}, "amorphous SiO₂": {"valence": -4.73, "conduction": 3.81}, "amorphous HfO₂": {"valence": -3.91, "conduction": 2.45}}, "TASK": {"Si₀.₇₅Ge₀.₂₅": {"valence": 0.0, "conduction": 0.84}, "amorphous SiO₂": {"valence": -3.99, "conduction": 4.51}, "amorphous HfO₂": {"valence": -3.19, "conduction": 2.13}}, "r²SCAN": {"Si₀.₇₅Ge₀.₂₅": {"valence": 0.0, "conduction": 0.57}, "amorphous SiO₂": {"valence": -3.6, "conduction": 2.76}, "amorphous HfO₂": {"valence": -2.92, "conduction": 1.52}}, "G₀W₀ from HSE06, in the bulk crystal, on HSE06's scale, with no like correction to the defect's levels": {"known_error": "G₀W₀'s edges aren't shown to be better than the hybrids'. It has no vertex terms or vibrations, its gap of Si is 1.41 eV, or 26% over the 1.12 measured at room temperature, and a start from r²SCAN made seven crystals' gaps 6 to 15% narrower.", "Si₀.₇₅Ge₀.₂₅": {"valence": -0.55, "conduction": 0.63}}}, "binding_energy_eV": {"against a free NH₂ radical": {"with both in charge 0": {"HSE06": 3.86, "HISS": 3.97, "r²SCAN": 3.94}, "at the valence edge": {"HSE06": 3.59, "HISS": 3.63, "r²SCAN": 3.94}, "at mid-gap": {"HSE06": 3.86, "HISS": 3.97, "r²SCAN": 3.94}, "at the conduction edge": {"HSE06": 3.86, "HISS": 3.97, "r²SCAN": 3.94}}}, "reaction_energy_at_mid-gap_eV": {"exchanging atoms with N₂ molecules and H₂ molecules": {"HSE06": -2.38, "HISS": -2.62, "r²SCAN": -2.46}, "from NH₃, giving off 1/2 H₂": {"HSE06": -1.27, "HISS": -1.39, "r²SCAN": -1.47}}, "effect on the gap of Si₀.₇₅Ge₀.₂₅": {"bare, it has a deep level in the gap; with the passivant, it is neutral across the gap": ["HSE06", "HISS"], "bare, it is neutral across the gap; with the passivant, it is neutral across the gap": ["r²SCAN"]}, "lowest_held_charges_as_the_Fermi_level_rises_through_that_gap": {"bare": {"HSE06": ["+1", "0"], "HISS": ["+1", "0"], "TASK": ["+1", "0"], "r²SCAN": ["0"]}, "passivated": {"HSE06": ["0"], "HISS": ["0"], "r²SCAN": ["0"]}}, "charge_transition_levels_eV": {"bare": {"+1/0": {"HSE06": 0.27, "HISS": 0.34, "TASK": 0.04, "r²SCAN": 0.0}, "0/−1": {"HSE06": 1.13, "HISS": 1.44, "TASK": 1.08, "r²SCAN": 0.88}}, "passivated": "No deep level was found."}, "agreement_of_the_functionals": {"spread_of_the_binding_energy_at_mid-gap": "0.11 eV, or 3% of HSE06's binding energy", "all_give_the_reaction_with_the_elements_one_sign": true, "all_give_one_effect_on_the_gap": false}, "bare_at_mid-gap_in_HSE06": [{"charge": "0", "net_spin_moment_mu_B": 1, "atoms": [{"atom": "Si91", "bonds_angstrom": {"O97": 1.659, "Si88": 2.324, "Ge81": 2.35}, "bond_angles_degrees": [107.1, 107.1, 111.8], "iao_charge": 0.54, "iao_charge_in_the_clean_stack": 0.69}], "largest_move_of_a_host_atom_angstrom": {"within 5 Å": 0.07, "beyond": 0.04}, "hirshfeld_spins": {"Si91": 0.55}, "hyperfine_couplings_MHz": [{"atom": "Si91", "isotope": "Si-29", "isotropic": -497.6, "principal_values": [-629.7, -433.1, -430.0]}, {"atom": "Si88", "isotope": "Si-29", "isotropic": -38.7, "principal_values": [-53.3, -32.5, -30.4]}, {"atom": "O97", "isotope": "O-17", "isotropic": -26.3, "principal_values": [-39.0, -20.3, -19.7]}, {"atom": "Ge81", "isotope": "Ge-73", "isotropic": -16.2, "principal_values": [-21.7, -13.9, -13.0]}], "localised_orbitals": [{"eV": -0.12, "spin": "up", "filling": 1.0, "share_on_the_near_atoms": 0.64, "largest_shares": {"Si91": 0.31, "Si88": 0.07, "Ge81": 0.06}}], "included_correction_for_periodic_images_eV": 0.0}], "passivated_in_HSE06": [{"charge": "0", "net_spin_moment_mu_B": 0, "atoms": [{"atom": "N290", "bonds_angstrom": {"H291": 1.004, "H292": 1.007, "Si91": 1.704}, "bond_angles_degrees": [110.4, 118.2, 125.5], "iao_charge": -0.91}, {"atom": "H291", "bonds_angstrom": {"N290": 1.004}, "iao_charge": 0.3}, {"atom": "H292", "bonds_angstrom": {"N290": 1.007}, "iao_charge": 0.3}, {"atom": "Si91", "bonds_angstrom": {"O97": 1.675, "N290": 1.704, "Si88": 2.315, "Ge81": 2.327}, "bond_angles_degrees": [98.2, 105.8, 107.1, 108.4, 115.4, 122.3], "iao_charge": 0.97, "iao_charge_in_the_clean_stack": 0.69}], "new_bonds_angstrom": {"Si91–N290": 1.7, "N290–H291": 1.0, "N290–H292": 1.01}, "largest_move_of_a_host_atom_angstrom": {"within 5 Å": 0.1, "beyond": 0.04}, "included_correction_for_periodic_images_eV": 0.0, "near_atoms_angstrom": {"N290": [0.12, 0.15, 0.02], "H292": [0.99, -0.33, 0.2], "H291": [-0.08, 0.8, 0.75], "Si91": [-1.03, -0.63, -0.97], "O97": [-2.14, -1.72, -0.35], "O129": [-1.97, 0.07, 2.04], "O272": [-0.06, -1.9, 2.18], "Ge81": [0.44, -1.82, -2.33], "O101": [1.87, -2.52, 0.44], "Si88": [-2.28, 1.0, -2.05], "O103": [1.38, 2.87, 0.72], "O205": [-0.79, 2.38, 2.19], "Si217": [-1.52, -1.35, 2.7], "Si119": [1.45, -2.49, 2.0], "Si175": [-2.24, 1.66, 2.23], "Si92": [2.13, 2.93, -0.78], "Si90": [1.5, -3.34, -0.91], "Si84": [3.1, 1.06, -1.94], "Si275": [0.15, 3.54, 1.55], "O107": [-3.13, 2.22, 1.0], "O106": [3.98, -0.46, 0.74], "O236": [2.7, -1.66, 2.65], "Si94": [-3.26, -2.85, -0.81]}}], "hydrogen's_vibrations_in_r²SCAN": {"charge": "0", "stretches_with_only_that_bond's_atoms_moving_per_cm": [{"bond": "N290–H292", "length_angstrom": 1.009, "with_H": {"harmonic": 3572, "anharmonic_fundamental": 3424}, "with_D": {"harmonic": 2610, "anharmonic_fundamental": 2530}}]}, "charges_tried_and_not_held_with_the_passivant": {"r²SCAN": {"+2": "a hole lay in the stack's own filled states, wholly or in part", "+1": "a hole lay in the stack's own filled states, wholly or in part"}}, "run_times": ["r²SCAN relaxation in our DFT code, 12 runs (288 to 291 atoms): 178 to 626 s each on 16 vCPUs (AMD EPYC, Intel Xeon, Intel Xeon 6975P-C).", "search of the defect's forms with the learned potential PET-MAD, 3 runs (288 to 291 atoms): 265 to 1,002 s each on 16 vCPUs (AMD EPYC).", "r²SCAN single point with a search for lower states in our DFT code, 5 runs (288 to 291 atoms): 191 to 428 s each on 32 vCPUs (AMD EPYC, Intel Xeon).", "r²SCAN rough single points on the proposed forms in our DFT code, 4 runs (288 to 291 atoms): 79 to 416 s each on 16 vCPUs (AMD EPYC, AMD EPYC 9755, AMD EPYC 9R45).", "r²SCAN relaxation in our DFT code, 3 runs (288 to 291 atoms): 171 to 596 s each on 32 vCPUs (AMD EPYC, Intel Xeon).", "HSE06 relaxation in our DFT code (289 atoms): 642 s on 32 vCPUs (AMD EPYC).", "HSE06 single point with a search for lower states in our DFT code, 4 runs (288 to 289 atoms): 72 to 87 s each on one H200.", "HSE06 relaxation in our DFT code, 3 runs (288 atoms): 29 to 52 s each on one H200.", "HISS single point with a search for lower states in our DFT code, 3 runs (288 atoms): 103 to 119 s each on one H200.", "HISS single point with a search for lower states in our DFT code, 2 runs (289 to 291 atoms): 105 to 111 s each on one H100.", "TASK single point with a search for lower states in our DFT code, 4 runs (288 to 289 atoms): 222 to 426 s each on 32 vCPUs (AMD EPYC).", "relaxations with a learned potential, and not DFT, 2 runs (291 atoms): 10 to 14 s each on one shared H100.", "HSE06 relaxation in our DFT code (291 atoms): 26 s on one H100.", "HSE06 single point with a search for lower states in our DFT code (291 atoms): 81 s on one H100.", "r²SCAN displacements of hydrogen in our DFT code (291 atoms): 1,484 s on 16 vCPUs (Intel Xeon)."]}